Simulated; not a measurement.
{"formula": "LaOF", "space_group": "P4/nmm", "property": "point defect", "of": {"defect": "S on F's site"}, "method": {"name": "HSE06 supercell at one k-point, with the atoms held where r²SCAN left them after a search in PBEsol, and corrected for its size", "program": "VASP 6.6.1, with our DFT code for the band gap and the permittivities, and pydefect 0.10.1 for the correction", "known_error": "Only two deep acceptors' levels were checked, which were 0.06 and 0.13 eV deeper than measured."}, "notes": ["Charges from +3 to −1 were calculated, in a supercell of 48 atoms whose images lie 10.0 Å apart. There, at one mean-value k-point, away from Γ, VASP relaxed 14 defect structures with PBEsol, and then, with r²SCAN, the best at each charge that the defect held. A relaxation stops, often at its first step in the second functional, once it is predicted to gain under 4 meV more in the first or 8 meV in the second, and that gain is counted. One that runs out of steps may have up to 50 meV left. The size correction (after Kumagai and Oba) uses a static permittivity of 11.1 to 15.7 by axis.", "Only the nearest neighbours are listed, so longer bonds may be left out.", "The remaining notes are on the crystal's structure and ground state.", "The gap in r²SCAN is typically 20 to 30% too narrow, by our tests."], "caution": "Some of these results are doubtful; see the notes after them.", "values": {"host_band_gap_eV": 6.36, "stable_charges": [2, 1, -1], "transition_levels": [{"charges": "+2/+1", "above_valence_band_eV": 1.03, "below_conduction_band_eV": 5.33}, {"charges": "+1/-1", "above_valence_band_eV": 2.05, "below_conduction_band_eV": 4.31}]}, "structure": {"origin_choice": 2, "cell": {"a": 4.076, "c": 5.827}, "sites": [["La", "2c", 0.25, 0.25, 0.2156], ["O", "2a", 0.75, 0.25, 0], ["F", "2b", 0.75, 0.25, 0.5]], "relaxed_in": "r²SCAN", "starting_structure": "a calculated one from the Materials Project"}, "ground_state": {"method": "r²SCAN", "program": "our DFT code", "energy_above_hull_meV_per_atom": 0, "magnetic_order": "none"}, "notes_on_the_results": {"notes": ["VASP then ran HSE06 on five of the defect's structures and on the perfect cell, with the atoms held. Those are the states that were stable in r²SCAN or might become so, and the hybrid hasn't tested any other charge. The valence-band top is the perfect cell's highest level, moved by r²SCAN's step from its k-point to the true top, and the gap of 6.4 eV is HSE06's by our DFT code.", "As the Fermi level rises through the gap, the defect's charge goes from +2 to +1, then −1. (+2/+1) lies 1.03 eV above the valence-band top and 5.33 eV below the conduction-band bottom. (+1/−1) lies 2.05 eV above the valence-band top and 4.31 eV below the conduction-band bottom. It takes more than one electron at once (negative U), and there the charge 0 lies 0.46 eV higher.", "Counting from the valence-band top, the study from r²SCAN's energies, in the same gap, has (+3/+2) at 0.06 eV; (+2/+1) at 1.08 eV; (+1/−1) at 1.96 eV.", "At a charge of −1, it has 4 La at 2.73 Å, 2 O at 3.05 Å and 4 F at 3.07 Å, where F had 4 La at 2.63 Å, 4 F at 2.88 Å and 2 O at 2.91 Å. At a charge of +1, it has 1 O at 1.72 Å, 2 La at 2.75 Å and 4 F at 3.05 Å, where F had 4 La at 2.63 Å, 4 F at 2.88 Å and 2 O at 2.91 Å (of which 2 La are now 2.95 Å away and 1 O is now 3.12 Å away), and lies 0.3 Å off the site, and one O atom has moved 0.9 Å towards the defect's site. At a charge of +2, with one unpaired electron and 84% of the atoms' spin on one S and one O, it has 2 O at 1.60 to 3.01 Å and 4 F at 2.98 Å, where F had 4 La at 2.63 Å, 4 F at 2.88 Å and 2 O at 2.91 Å (of which 4 La are now 2.84 to 2.96 Å away), and one O atom has moved 1.1 Å towards the defect's site.", "At a charge of +3, HSE06 leaves a force of 1.6 eV/Å, net of any in the perfect cell, on an atom of a localised state that misses being stable by 0.43 eV, so that state might gain up to some tenths of an eV by relaxing.", "Much of the conduction-band bottom lies on La, whose 4f levels r²SCAN misplaces, so the defect's levels are less sure than usual.", "HSE06 often makes so wide a gap too narrow, by a few tenths of an eV or, in the widest, by over 2 eV, so levels may lie further from one edge or both than is given, and one just inside the true gap may be missed."]}, "run_times": {"this_property": ["Our DFT code, r²SCAN single point (6 atoms, 96 k-points): 8 s on 4 vCPUs (Intel Xeon).", "Our DFT code, HSE06 single point with band energies (6 atoms, 64 k-points, bands at 4 k-points): 23 s on 16 vCPUs (AMD EPYC).", "Our DFT code, r²SCAN single point with band energies (6 atoms, 245 k-points, bands at 4 k-points): 9 s on 4 vCPUs (Intel Xeon).", "Our DFT code, r²SCAN DFPT Γ-point phonons, permittivity and Born charges with their ground state (6 atoms, 96 k-points, further k-points of its own for the field's response): 34 s on 4 vCPUs (Intel Xeon).", "pydefect, finite-size charge corrections, 19 runs: 2 to 3 s each on 4 vCPUs, summing to 48 s.", "Its runs, timed or not, include those on the perfect crystal, and the semilocal search for the defect's structures."]}}